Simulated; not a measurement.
{"formula": "KSbSe2", "space_group": "P-1", "property": "relaxed structure and ground state", "method": {"name": "PBE+D3", "program": "dft", "in_general": "The crystal is relaxed with density functional theory in a plane-wave PAW code, using PBE+D3, with spin. That is PBE, a GGA functional, with the D3(BJ) correction for dispersion forces. DFT starts from a learned potential's guess (PET-MAD or PET-OMat) where that lies near the starting structure, and from the starting structure too where the guess goes far. A few collinear magnetic orders are tried wherever a moment survives, and the relaxation keeps the starting symmetry unless such an order lowers it. All this is at 0 K, for perfectly ordered crystals, without zero-point energy, spin–orbit coupling or a Hubbard U."}, "values": {"volume_Å3_per_atom": 29.74, "density_g_per_cm3": 4.45, "formation_energy_eV_per_atom": -0.702, "band_gap_eV": 1.32, "least_direct_gap_eV": 1.37, "magnetic_order": "none"}, "structure": {"cell": {"a": 6.387, "b": 6.377, "c": 12.42, "alpha": 99.55, "beta": 99.35, "gamma": 102.86}, "sites": [["K", "2i", 0.0622, 0.3139, 0.1528], ["K", "2i", 0.4242, 0.7338, 0.5881], ["Sb", "2i", 0.076, 0.2034, 0.649], ["Sb", "2i", 0.4875, 0.7685, 0.0853], ["Se", "2i", 0.0611, 0.2203, 0.4076], ["Se", "2i", 0.097, 0.2236, 0.8804], ["Se", "2i", 0.4721, 0.8133, 0.8613], ["Se", "2i", 0.4994, 0.2615, 0.6767]], "relaxed_in": "PBE+D3", "starting_structure": "a measured one from the Crystallography Open Database", "before_relaxation": {"space_group": "P-1", "cell": {"a": 6.445, "b": 6.45, "c": 12.481, "alpha": 99.25, "beta": 99.44, "gamma": 103.16}, "sites": [["K", "2i", 0.0637, 0.3241, 0.1536], ["K", "2i", 0.4159, 0.7264, 0.5868], ["Sb", "2i", 0.0792, 0.1955, 0.6512], ["Sb", "2i", 0.4912, 0.7759, 0.086], ["Se", "2i", 0.0631, 0.2142, 0.4057], ["Se", "2i", 0.1036, 0.2157, 0.8792], ["Se", "2i", 0.4758, 0.8173, 0.8646], ["Se", "2i", 0.4909, 0.2526, 0.6762]]}}, "measured": ["Measured at an unlisted temperature: a = 6.445 Å, b = 6.450 Å, c = 12.481 Å, α = 99.25°, β = 99.44° and γ = 103.16° (Zeitschrift für Naturforschung B 32, 1346, 1977; COD 7221206). The relaxed volume is 2.4% smaller. In the measured cell, the relaxed fractional coordinates put every atom within 0.08 Å of its measured place."], "notes_on_the_results": {"notes": ["Relaxed KSbSe₂: space group P-1, 16 atoms in the primitive cell, 29.74 Å³ per atom, 4.45 g/cm³", "Neighbours: K1 and K2 have 7 Se at 3.19 to 3.69 Å. Sb1 and Sb2 have 4 Se at 2.58 to 3.00 Å [SbSe₄, with angles of 88 to 178°]. Se1 and Se4 have 2 Sb (1 at 2.58 to 2.60 and 1 at 2.98 to 3.00 Å) and 4 K at 3.19 to 3.69 Å. Se2 and Se3 have 2 Sb at 2.58 to 2.84 Å (92° apart) and 3 K at 3.28 to 3.39 Å. The shortest Sb–Sb distance is 3.77 Å, K–K 3.80 Å and K–Sb 3.81 Å.", "Formation energy: −0.702 eV per atom, from bcc K (space group Im-3m), rhombohedral Sb (space group R-3m) and trigonal Se (space group P3_121).", "Magnetism: no moments survive from a start with parallel spins.", "Band gap (PBE+D3): 1.32 eV, indirect, from the zone-boundary point k = (0.5, 0, 0) to a point near k = (−0.47, 0.21, 0.28). At their nearest, the two edges' k-points lie 0.30 Å⁻¹ apart. The least direct gap is 1.37 eV, at a point near k = (−0.47, 0.46, 0.11). Here k is in the reciprocal axes of the conventional cell."]}, "run_times": {"this_calculation": ["PBE+D3 single point (16 atoms, 24 k-points, spin-polarised): 19 s on 4 vCPUs (AMD EPYC).", "PBE+D3 single point (16 atoms, 100 k-points): 8 s on 16 vCPUs (AMD EPYC).", "PBE+D3 relaxation (16 atoms, 24 k-points, 8 steps): 11 s on 16 vCPUs (AMD EPYC).", "PBE+D3 single point with band energies, 3 runs (16 atoms, 24 k-points): from 10 s (bands at 45 k-points) to 16 s (bands at 109 k-points) on 16 vCPUs (AMD EPYC), summing to 38 s.", "s-dftd3, D3 dispersion energies at several volumes (16 atoms): 1 s on 4 vCPUs (AMD EPYC).", "Together these used 17 vCPU-minutes."]}}